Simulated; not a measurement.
{"title": "Dissociative adsorption, on bare Al(111): SiH₃(NiPr₂) dissociates at its bond to NiPr₂", "sort": "dissociative adsorption", "process": "Steps of this sort occur in chemical vapour and atomic layer deposition. These molecules and this surface are one of many combinations that were calculated for comparison, and need not be a working process.", "equation": "SiH₃(NiPr₂) → SiH₃* + NiPr₂*", "notation": "A star marks what is bound to the surface. NiPr₂ is diisopropylamido.", "surface": "bare Al(111)", "molecules": ["SiH₃(NiPr₂), (diisopropylamino)silane (DIPAS)"], "series": [{"series": "on several surfaces: SiH₃(NiPr₂) dissociates at its bond to NiPr₂", "what_changes": "the surface", "here": "bare Al(111)"}, {"series": "on bare Al(111): SiH₃L dissociates at its bond to L", "what_changes": "the ligand L", "here": "NiPr₂"}], "method": {"slab": "The slab was cut from the bulk crystal, with 4 atomic layers. The lowest 2 are held at the bulk's places. The cell has r²SCAN+rVV10's own lattice constants. For this record DFT relaxed all but the 32 held atoms of the slab's 64 (Al₆₄), in a periodic cell of 11.28 by 11.28 Å at 120° (1.10 nm²) that is 27.5 Å high.", "dft": "Plane-wave PAW DFT in our DFT code, with a cutoff of 510 eV (around which the plane waves fade out), a 3×3 mesh of k-points centred on Γ, Gaussian smearing of 0.2 eV and a dipole correction. Each gas is one molecule in a box, at the same cutoff. Structures were converged on r²SCAN+rVV10's own forces, to 0.03 eV/Å unless a doubt says otherwise, by our optimiser, in which a learned potential only chooses the next point. Each energy is then a single point with a search for lower electronic states, magnetic ones included. The values in rev-vdW-DF2 and RPBE are such single points on r²SCAN+rVV10's structures, and not those methods' own minima or saddles. RPBE has no dispersion term, so can put a state that dispersion binds, as it does a large adsorbed molecule, far too high.", "search": "Paths were searched with the potential PET-MAD (PET-MAD-S 1.6, learned from r²SCAN without spin), with D3(BJ) added. From 3 choices of reacting atoms it relaxed 224 poses with the bonds half made, tried to climb from 32 of them to saddles, and drove the bonds from 20 other starts, and found 36 paths, repeats included. The choices were of these sorts: over one Al atom; with the molecule's Si brought to an Al atom bonded to nine Al, and its N to an Al atom bonded to nine Al; with only the ligand brought to an Al atom bonded to nine Al. A second learned potential made 174 further searches for saddles and relaxed 200 poses of the adsorbed gas. The path that is given began as the second potential's proposal. 7 of the lowest paths were then tried in DFT. The record gives one that runs downhill from the gas if there is one, and otherwise the lowest, preferring those without side reactions. Each saddle has a negative curvature in DFT, and was followed down on both sides. A lower path, or another reaction altogether, may exist. Any barrier between the gas and the path's start wasn't searched for in DFT.", "zero_point_terms": "They are harmonic, from the vibrations of 10 atoms at and around the reacting bonds, with all the others held. Each is for r²SCAN+rVV10's own states, and needn't suit a method whose value is between others. None is given for a value whose free molecule isn't wholly among those atoms.", "warnings": "The optimiser's points go through the program's interface for dynamics, which can warn of a trajectory's energy whenever the search jumps to an unrelated structure. A real change of electronic state at a given structure shows against its single point, and is then listed as a doubt."}, "known_errors": ["This sort of step missed our check against measurements. Against 10 barriers from the gas to the dissociation of H₂, CH₄ and NH₃ on elemental metals, derived from experiments, r²SCAN+rVV10 was off by 0.34 eV on average (55% of their mean size), and too low in 9. Of 24 differences over 0.3 eV between those cases, r²SCAN+rVV10 had the right sign in 24, and was off by 0.26 eV (35%) on average. Most of the references are for a rigid face, where ours relaxes. That of H₂ on Ru is on the way in from the gas, where ours is a later saddle. No precursor was checked.", "In 97 random steps of this kind, searched with one potential, a second search with twice the tries found a path more than 0.1 eV lower, or one with no barrier, in 16, where barriers averaged 0.9 eV. Three slower ones hadn't ended, and neither search can find a mechanism that wasn't among its routes.", "On our structures, mostly of non-metals, VASP's single points repeated 133 of r²SCAN+rVV10's barriers to 0.008 eV on average (1% of their mean size), and 159 reaction energies to 0.012 eV (1%). A finer k-mesh moved such values by under 0.01 eV on average (under 1%), and by 0.17 eV at most.", "Energies are electronic ones, extrapolated to no smearing, with no zero-point, thermal or entropy terms and no spin–orbit coupling. They hold for this slab and coverage, and the slab's size wasn't varied for this case."], "doubts": ["Some of these results are doubtful; see the notes after them."], "reacting_bonds": {"site_and_mechanism": "over one Al atom", "bonds_to_break": ["Si65–N72"], "pairs_that_the_search_drew_together": ["Si65–Al51", "N72–Al51"]}, "outcome": "One saddle was found on the path.", "values": [{"quantity": "barrier", "definition": "The energy of the saddle less that of the adsorbed complex. The path itself starts 0.89 eV above the latter, and no barrier between those two was calculated.", "eV": {"r²SCAN+rVV10": 1.02, "rev-vdW-DF2": 0.79, "RPBE": 1.31}, "agreement": "The slab's 2 methods with dispersion span 0.23 eV, or 23% of r²SCAN+rVV10's value.", "zero_point_term_to_add_eV": {"r²SCAN+rVV10": -0.05}}, {"quantity": "saddle's energy from the gas", "definition": "The energy of the saddle less that of the reactants apart. It's negative where the saddle lies below the gas's level.", "eV": {"r²SCAN+rVV10": 0.5, "rev-vdW-DF2": 0.25, "RPBE": 1.49}, "agreement": "The slab's 2 methods with dispersion agree on the sign, and span 0.25 eV, or 50% of r²SCAN+rVV10's value. RPBE, without dispersion, has the same sign as r²SCAN+rVV10."}, {"quantity": "reverse barrier", "definition": "The energy of the saddle less that of the path's end.", "eV": {"r²SCAN+rVV10": 0.08, "rev-vdW-DF2": 0.12, "RPBE": 0.21}, "agreement": "The slab's 2 methods with dispersion span 0.04 eV.", "zero_point_term_to_add_eV": {"r²SCAN+rVV10": 0.01}}, {"quantity": "largest rise", "definition": "Each method's own largest rise from one state to a later one, between the reactants and the products, among the states that it calculated. In r²SCAN+rVV10 it's from the adsorbed complex to the saddle.", "eV": {"r²SCAN+rVV10": 1.02, "rev-vdW-DF2": 0.79, "RPBE": 1.49}, "agreement": "The slab's 2 methods with dispersion span 0.23 eV, or 23% of r²SCAN+rVV10's value.", "zero_point_term_to_add_eV": {"r²SCAN+rVV10": -0.05}}, {"quantity": "adsorption energy", "definition": "The energy of the adsorbed complex less that of the reactants apart. It's negative where the gas binds, before it reacts. Only places near the reacting sites were searched.", "eV": {"r²SCAN+rVV10": -0.52, "rev-vdW-DF2": -0.54, "RPBE": 0.18}, "agreement": "The slab's 2 methods with dispersion agree on the sign, and span 0.02 eV, or 4% of r²SCAN+rVV10's value. RPBE, without dispersion, has the opposite sign to r²SCAN+rVV10."}, {"quantity": "reaction energy", "definition": "The energy of the path's end less that of the reactants apart. It's negative where the step releases energy. The product is the minimum in which this path ends, and may not be the lowest.", "eV": {"r²SCAN+rVV10": 0.42, "rev-vdW-DF2": 0.13, "RPBE": 1.28}, "agreement": "The slab's 2 methods with dispersion agree on the sign, and span 0.29 eV, or 69% of r²SCAN+rVV10's value. RPBE, without dispersion, has the same sign as r²SCAN+rVV10."}, {"quantity": "reaction energy to the lowest product found", "definition": "The same equation's energy, to the lowest product of a separate search over sites and conformers, which a learned potential proposed and DFT relaxed. No path to that product was calculated. This case's series take this value. Its route or site, before it relaxed: with the molecule's Si brought to an Al atom bonded to nine Al, and its N to an Al atom bonded to nine Al. In it Al52 is bonded to N72, Al56, Al51, Al63, Al53, Al49 and Al64; Si65 is bonded to H68, H67, H66 and Al62; N72 is bonded to C70, C73 and Al52.", "eV": {"r²SCAN+rVV10": -0.34, "rev-vdW-DF2": -0.58, "RPBE": 0.59}, "agreement": "The slab's 2 methods with dispersion agree on the sign, and span 0.24 eV, or 71% of r²SCAN+rVV10's value. RPBE, without dispersion, has the opposite sign to r²SCAN+rVV10."}], "notes": ["No rate is given, since the barrier or the vibrations that were calculated don't support one."], "states": {"about": "All of these are r²SCAN+rVV10's, unless a key names another method. An atom's number is its place in the cell, and a bonded neighbour is any atom within about 1.3 times the sum of the covalent radii, which at a saddle can be a mere contact. Energies count from the surface before the step, with any arriving gas far away. An imaginary wavenumber is from DFT's curvature along a direction that the optimiser's model gave, so its size is a lower limit. Stiff vibrations are the harmonic ones above 1300 cm⁻¹, of the atoms around the reacting bonds alone. Bader's charges are left out where their basins were doubtful, and on a slab with covalent bonds between like atoms, where their signs can mislead. Löwdin's are on another scale, and are too positive by the electrons that their orbitals miss, as their mean shows. Where a molecule has no bound empty level, its LUMO is a state of its box. The dipole is the whole cell's, and is positive where its positive end is on top.", "in_order": [{"state": "the surface before the step", "is": "a minimum", "bonded_neighbours_Å": {"Al51": "9 Al at 2.82 to 2.83"}, "loewdin_charges_e": {"Al51": 0.05, "mean of all atoms": 0.05}, "work_function_eV": 4.14, "dipole_e_Å": 0.0}, {"state": "the arriving gas", "is": "a molecule of SiC₆H₁₇N", "lengths_Å": {"Si65–N72": 1.72}, "stiff_vibrations_per_cm": [1373, 1407, 2146, 2210, 2216, 3000, 3028], "bonded_neighbours_Å": {"Si65": "H67 1.48, H68 1.48, H66 1.49, N72 1.72", "N72": "C70 1.47, C73 1.47, Si65 1.72"}, "bader_charges_e": {"Si65": 2.9, "N72": -1.54}, "loewdin_charges_e": {"Si65": 0.83, "N72": -0.51, "mean of all atoms": 0.03}, "homo_lumo_gap_eV": {"r²SCAN+rVV10": 4.97}}, {"state": "the adsorbed complex", "is": "a minimum off the path, the lowest that was found with the gas whole, which may lie at another site", "energy_eV": -0.52, "lengths_Å": {"Si65–N72": 1.71, "H68–Al55": 2.05, "Si65–Al55": 3.51}, "stiff_vibrations_per_cm": [1372, 1411, 1925, 2217, 2232, 2997, 3034], "bonded_neighbours_Å": {"Al55": "9 Al at 2.82 to 2.85", "Si65": "H67 1.48, H66 1.48, H68 1.53, N72 1.71", "H68": "Si65 1.53", "N72": "C70 1.47, C73 1.47, Si65 1.71"}, "loewdin_charges_e": {"Al55": 0.08, "Si65": 0.86, "H68": -0.16, "N72": -0.49, "mean of all atoms": 0.05}, "work_function_eV": 3.43, "dipole_e_Å": 0.43}, {"state": "the path's start", "is": "a minimum", "energy_eV": 0.36, "lengths_Å": {"Si65–N72": 1.95, "Si65–Al51": 2.62, "N72–Al51": 2.1}, "other_bonds_since_the_reactants": "Al50–Si65 and Al50–H68 formed, and Al34–Al51, Al35–Al51 and Al39–Al51 parted"}, {"state": "the saddle", "is": "a saddle", "energy_eV": 0.5, "lengths_Å": {"Si65–N72": 2.43, "Si65–Al51": 2.49, "N72–Al51": 1.91}, "imaginary_wavenumber_per_cm": 59, "stiff_vibrations_per_cm": [1363, 1396, 1542, 2173, 2202, 2965, 3021], "bonded_neighbours_Å": {"Al51": "N72 1.91, Si65 2.49, Al52 2.74, Al63 2.81, Al56 2.88", "Si65": "H67 1.48, H66 1.49, H68 1.61, Al51 2.49, Al50 2.70", "N72": "C70 1.49, C73 1.49, Al51 1.91"}, "loewdin_charges_e": {"Al51": 0.36, "Si65": 0.38, "N72": -0.46, "mean of all atoms": 0.05}, "work_function_eV": 3.65, "dipole_e_Å": 0.29, "other_bonds_since_the_reactants": "Al50–Si65 and Al50–H68 formed, and Al34–Al51, Al35–Al51, Al39–Al51, Al50–Al51 and Al51–Al55 parted"}, {"state": "the path's end", "is": "a minimum", "energy_eV": 0.42, "lengths_Å": {"Si65–N72": 3.12, "Si65–Al51": 2.51, "N72–Al51": 1.84}, "stiff_vibrations_per_cm": [1365, 1401, 1740, 2138, 2153, 2934, 3014], "bonded_neighbours_Å": {"Al51": "N72 1.84, Si65 2.51, Al52 2.70, Al63 2.87, Al56 2.91", "Si65": "H67 1.49, H66 1.50, H68 1.56, Al51 2.51, Al50 2.78", "N72": "C73 1.47, C70 1.47, Al51 1.84"}, "loewdin_charges_e": {"Al51": 0.42, "Si65": 0.28, "N72": -0.47, "mean of all atoms": 0.05}, "work_function_eV": 3.85, "dipole_e_Å": 0.16, "other_bonds_since_the_reactants": "Al50–Si65 and Al50–H68 formed, and Al34–Al51, Al35–Al51, Al39–Al51, Al50–Al51, Al51–Al55 and Al51–Al62 parted"}]}, "structures": {"about": "Positions in Å of the reacting groups and the atoms that hold them, with the vacuum along +z. The slab is periodic in its plane, so two bonded atoms may be printed a cell apart. The minima and saddles are r²SCAN+rVV10's.", "the path's start": "Al50 4.19 -0.77 12.96; Al51 2.72 1.72 13.71; Si65 3.79 0.01 15.38; H66 2.95 -1.03 16.04; H67 5.03 0.23 16.16; H68 4.60 -1.25 14.57; C69 0.28 2.09 16.41; C70 1.41 1.08 16.39; C71 1.56 0.48 17.79; N72 2.72 1.58 15.80; C73 3.28 2.70 16.66; C74 4.80 2.77 16.73; C75 2.76 4.08 16.26; H76 0.43 2.85 17.17; H77 0.14 2.59 15.45; H78 -0.65 1.57 16.64; H79 1.11 0.27 15.71; H80 1.56 1.26 18.56; H81 2.46 -0.12 17.90; H82 0.71 -0.16 17.99; H83 2.92 2.50 17.67; H84 5.25 2.81 15.73; H85 5.24 1.94 17.27; H86 5.07 3.70 17.24; H87 1.72 4.09 15.96; H88 2.88 4.77 17.10; H89 3.35 4.49 15.43", "the saddle": "Al50 4.25 -0.83 12.97; Al51 2.51 2.02 14.15; Si65 3.70 0.21 15.39; H66 2.79 -0.67 16.16; H67 4.88 0.61 16.21; H68 4.46 -1.04 14.73; C69 -0.12 2.38 16.64; C70 1.11 1.47 16.62; C71 1.33 0.87 18.01; N72 2.33 2.11 16.06; C73 2.84 3.24 16.88; C74 4.36 3.26 16.97; C75 2.34 4.61 16.40; H76 0.00 3.18 17.37; H77 -0.30 2.84 15.66; H78 -1.00 1.81 16.92; H79 0.88 0.64 15.93; H80 1.33 1.63 18.78; H81 2.26 0.31 18.06; H82 0.51 0.18 18.24; H83 2.46 3.09 17.90; H84 4.81 3.30 15.97; H85 4.75 2.38 17.48; H86 4.69 4.15 17.51; H87 1.27 4.62 16.21; H88 2.57 5.37 17.15; H89 2.86 4.89 15.48", "the path's end": "Al50 4.24 -0.82 12.93; Al51 2.40 2.25 14.48; Si65 3.69 0.31 15.41; H66 2.75 -0.45 16.29; H67 4.82 0.79 16.26; H68 4.40 -0.93 14.80; C69 -0.57 2.76 16.80; C70 0.73 1.95 16.73; C71 1.04 1.32 18.09; N72 1.85 2.72 16.17; C73 2.32 3.84 16.99; C74 3.84 3.82 17.14; C75 1.87 5.20 16.44; H76 -0.48 3.59 17.51; H77 -0.82 3.18 15.82; H78 -1.40 2.13 17.13; H79 0.55 1.12 16.03; H80 1.07 2.07 18.88; H81 1.99 0.80 18.07; H82 0.25 0.61 18.36; H83 1.89 3.73 17.99; H84 4.32 3.88 16.16; H85 4.17 2.89 17.61; H86 4.19 4.66 17.73; H87 0.79 5.22 16.26; H88 2.12 6.01 17.14; H89 2.38 5.41 15.50"}, "notes_on_the_results": {"doubts": ["The path's start lies 0.89 eV above the adsorbed complex. No path up to it was converged, so a higher saddle may lie there. Or a much easier way may start from that complex.", "Another proposed path, which might be lower, came to nothing in DFT. It reacted in another way first."]}, "run_times": ["search for the step's paths with the learned potential PET-MAD and D3(BJ) (89 atoms): 3,373 s on 16 vCPUs (Intel Xeon).", "first guesses at the step's saddles with the learned potential PET-MAD and D3(BJ) (89 atoms): 245 s on 16 vCPUs (Intel Xeon).", "searches for saddles and their ends with a learned potential, and not DFT, 3 runs (89 atoms): 23 to 138 s each on one shared H100.", "turning groups about their bonds, with no energies: 3 s on 4 vCPUs (AMD EPYC).", "relaxations with a learned potential, and not DFT, 2 runs (89 atoms): 29 to 44 s each on one shared H100.", "checks of the proposed structures with the learned potential PET-MAD and D3(BJ), 2 runs (89 atoms): 22 to 100 s each on 8 vCPUs (Intel Xeon).", "r²SCAN+rVV10 relaxation in our DFT code, with the learned potential PET-MAD choosing the steps, 9 runs (64 to 89 atoms): 28 to 395 s each on 16 vCPUs (AMD EPYC, Intel Xeon).", "r²SCAN+rVV10 single point in our DFT code, with a search for lower electronic states, 12 runs (64 to 89 atoms): 153 to 319 s each on 16 vCPUs (AMD EPYC, AMD EPYC 9755, Intel Xeon, Intel Xeon Platinum 8375C).", "r²SCAN+rVV10 relaxation of a molecule in our DFT code, with the learned potential PET-MAD choosing the steps (25 atoms): 37 s on 8 vCPUs (AMD EPYC).", "r²SCAN+rVV10 single point of a molecule in our DFT code, with a search for lower electronic states (25 atoms): 50 s on 8 vCPUs (AMD EPYC).", "r²SCAN+rVV10 search for saddles and their ends in our DFT code, with the learned potential PET-MAD choosing the steps (89 atoms): 2,751 s on 16 vCPUs (AMD EPYC).", "search for the lowest product with the learned potential PET-MAD and D3(BJ) (89 atoms): 660 s on 16 vCPUs (AMD EPYC).", "rev-vdW-DF2 single point in our DFT code, with a search for lower electronic states, 2 runs (64 to 89 atoms): 114 to 156 s each on 16 vCPUs (AMD EPYC, Intel Xeon 6975P-C).", "RPBE single point in our DFT code, with a search for lower electronic states, 2 runs (64 to 89 atoms): 111 to 139 s each on 16 vCPUs (Intel Xeon, Intel Xeon 6975P-C).", "rev-vdW-DF2 single point of a molecule in our DFT code, with a search for lower electronic states (25 atoms): 27 s on 8 vCPUs (AMD EPYC).", "RPBE single point of a molecule in our DFT code, with a search for lower electronic states (25 atoms): 16 s on 8 vCPUs (AMD EPYC).", "rev-vdW-DF2 single points on 3 structures in our DFT code, with a search for lower electronic states (89 atoms): 557 s on 16 vCPUs (AMD EPYC 9755).", "RPBE single points on 3 structures in our DFT code, with a search for lower electronic states (89 atoms): 575 s on 16 vCPUs (Intel Xeon Platinum 8375C).", "r²SCAN+rVV10 force constants by finite differences in our DFT code, 4 runs (64 to 89 atoms): 80 to 1,278 s each on 16 vCPUs (AMD EPYC, AMD EPYC 9755).", "r²SCAN+rVV10 force constants by finite differences in our DFT code (25 atoms): 372 s on 8 vCPUs (AMD EPYC)."]}